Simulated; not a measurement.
{"material": "LaRu₂ on ZnO(0001)", "family": "contacts to zinc oxide and gallium oxide", "design": {"semiconductor": "ZnO", "face": "(0001)", "contact": "LaRu2"}, "name": "LaRu₂ on ZnO(0001)", "semiconductor": "ZnO", "semiconductor_face": "(0001)", "contact": "LaRu2", "contact_structure": "relaxed from COD 1523459", "contact_space_group": "Fd-3m", "spin": "none, so any magnetic order is left out", "terminating_element": null, "segregated_element": null, "method": "Periodic cells of alternating semiconductor and contact, each with two interfaces and its own orientation of the contact, which takes the strain. The learned potential PET-MAD chose each cell's endings and arrangement. Our DFT code then relaxed all but the semiconductor's middle in r²SCAN (PAW, 480 eV). A barrier joins r²SCAN's Fermi level to the bulk's HSE06 band edges through the electrostatic potential in that middle, with spin–orbit coupling in the valence edge. It is the named face's, and the interface energy is the mean of that face's and the opposite one's. The interface energy is against the bulk semiconductor and the strained contact, whose strain energy is the learned potential's, at the chemical potentials given, which are in the middle of any range that is left free, and against the pure element for any added atoms. That with no reservoir has each cell at the potentials that favour it least, of those that the two crystals allow. A relaxation has settled once its forces are under 0.12 eV/Å and the next step promises under 0.03 eV, or once they are under 0.35 eV/Å and two steps have gained under 0.03 eV.", "check_against_measurements": {"summary": "This method failed its comparison with measurements on such contacts. Against published electron barriers of 28 contacts on ZnO and β-Ga₂O₃, it was 0.57 eV off (root mean square), and 0.28 eV too low on average. The difference between two contacts was 0.75 eV off, which is worse than the 0.25 eV of predicting none, as it makes barriers vary with the metal far more than measured ones do. Compounds and interface energies are unchecked. That comparison came before the search was made to favour stoichiometric faces, and a rerun of most of its cases was still worse than predicting none. The calculated gaps of ZnO and β-Ga₂O₃ are only 2.50 and 4.19 eV, against a measured 3.35 (as quoted in Allen's thesis, University of Canterbury, 2008) and 4.88 (as quoted by Mock et al., Physical Review B 96, 245205, 2017), so hole barriers are probably too low. So these values are this method's, and aren't known to be a real contact's.", "properties": {}}, "notes": ["on this polar face the barrier is rough, as the potential's slope in the semiconductor's middle is followed in a straight line to the face", "every interface is clean and at 0 K; the search lets the outer 3 to 4 Å of each crystal mix, which for a reactive metal can take up most or all of the contact, as that may be only 11 Å thick", "the search is short and can miss the lowest arrangement, and the barriers have no image lowering or band bending", "the k-mesh is shifted to leave out the zone's centre, so states at a band's very edge aren't sampled; a negative barrier means that the Fermi level lies in the band, and its size is rough", "VASP supplied the band edges' small steps from the k-mesh to the true extrema, and the spin–orbit shift", "in choosing the cells, any more or less O than a stoichiometric face has was priced at whichever end of the semiconductor's range of chemical potentials favours it least", "the search could add or remove outer atoms, so the element that meets the contact needn't be the one that usually ends this face"], "caution": "Some of these results are doubtful; see the notes after them.", "electron_barrier_eV": 0.39, "hole_barrier_eV": 2.11, "hse06_band_gap_eV": 2.5, "interface_energy_J_per_m2": -4.35, "interface_energy_with_no_reservoir_J_per_m2": -2.22, "values_are": "means over the cells", "cells_without_a_result": 0, "barrier_standard_error_eV": 0.27, "barrier_standard_error_is": "from the 0.27 eV by which such a contact's cells usually scatter", "chemical_potentials_against_the_elements_eV": {"Zn": -1.64, "O": -1.64, "La": -0.15, "Ru": -0.08}, "cells": [{"contact_face": "(111)", "contact_strains_percent": [3.4, 3.4], "area_angstrom2": 27.3, "formula": "La11O28Ru13Zn24", "electron_barrier_eV": 0.39, "hole_barrier_eV": 2.11, "interface_energy_J_per_m2": -4.35, "rough_electron_barrier_at_the_opposite_face_eV": -0.44, "depth_of_the_deepest_atom_whose_bonding_differs_from_the_bulks_angstrom": 5.2, "k_mesh": [6, 6, 1], "largest_force_eV_per_angstrom": 0.119, "relaxation_settled": true, "thickest_mixed_layer_angstrom": 2.2, "contact_atoms": 24, "contact_atoms_over_3.6_angstrom_from_the_semiconductors": 14, "structure_from_the_learned_potential": {"lattice_angstrom": [[0.0, 5.61, 0.0], [-4.858, -2.805, 0.0], [-0.12, 2.445, 42.5]], "species": ["Ru", "Ru", "Ru", "La", "Ru", "La", "O", "O", "La", "O", "La", "Zn", "Zn", "Zn", "O", "O", "O", "Zn", "Zn", "Zn", "O", "O", "O", "Zn", "Zn", "Zn", "O", "O", "O", "Zn", "Zn", "Zn", "O", "O", "O", "Zn", "Zn", "Zn", "O", "O", "O", "Zn", "Zn", "Zn", "O", "O", "O", "Zn", "Zn", "Zn", "Zn", "Zn", "O", "O", "O", "Zn", "O", "La", "O", "O", "La", "O", "La", "Ru", "Ru", "Ru", "Ru", "La", "Ru", "La", "Ru", "Ru", "Ru", "La", "Ru", "La"], "cartesian_positions_angstrom": [[-0.58, 2.217, -17.808], [-0.567, 4.729, -17.896], [-3.086, 0.683, -17.747], [-2.987, 3.449, -15.998], [-1.25, 0.591, -16.064], [-4.706, 0.685, -14.981], [-4.675, -2.642, -14.231], [-1.846, 3.174, -13.657], [-1.627, 0.91, -13.075], [-3.662, -0.052, -13.071], [-3.307, 3.669, -11.99], [-1.061, 4.946, -10.155], [-0.636, 2.226, -10.076], [-3.262, 1.148, -10.016], [-1.587, 4.695, -8.199], [-0.03, 1.893, -8.179], [-3.231, 1.834, -8.132], [-4.83, 2.827, -7.518], [-1.649, 2.836, -7.492], [-3.233, -0.055, -7.489], [-3.238, -0.009, -5.539], [0.004, 0.006, -5.557], [-1.624, 2.812, -5.54], [-0.007, 1.869, -4.893], [-1.61, 4.68, -4.891], [-3.242, 1.866, -4.897], [0.0, 1.87, -2.929], [-1.619, 4.675, -2.929], [-3.239, 1.87, -2.929], [-3.239, 0.0, -2.296], [0.0, 0.0, -2.296], [-1.619, 2.805, -2.296], [-3.239, 0.0, -0.316], [0.0, 0.0, -0.316], [-1.619, 2.805, -0.316], [0.0, 1.87, 0.316], [-1.619, 4.675, 0.316], [-3.239, 1.87, 0.316], [0.0, 1.87, 2.296], [-1.619, 4.675, 2.296], [-3.239, 1.87, 2.296], [-3.239, 0.0, 2.929], [0.0, 0.0, 2.929], [-1.619, 2.805, 2.929], [-3.232, -0.009, 4.918], [0.013, 0.038, 4.903], [-1.64, 2.774, 4.919], [0.021, 1.896, 5.569], [-1.59, 4.693, 5.601], [-3.28, 1.831, 5.544], [-1.814, 3.15, 7.544], [-0.393, -0.023, 7.759], [-3.402, 1.97, 7.593], [-0.189, 1.95, 7.622], [-1.859, 4.717, 8.831], [-3.549, 0.185, 8.562], [-4.081, 0.562, 10.417], [-1.536, 3.475, 10.829], [-1.3, 5.273, 12.136], [-3.163, 3.025, 12.6], [-3.327, 0.607, 12.556], [-0.557, 2.466, 12.836], [-5.012, 3.316, 14.018], [-1.855, 3.204, 14.329], [-2.602, -0.795, 16.004], [-2.707, 1.721, 15.983], [-4.905, 0.554, 16.086], [-5.003, -2.22, 17.586], [-3.372, 0.565, 18.374], [-1.812, 3.388, 18.702], [-4.216, 1.839, 20.384], [-1.65, 0.548, 20.294], [-4.271, -0.874, 20.346], [-1.766, 3.235, 22.022], [-4.936, -2.429, 22.413], [-3.308, 0.375, 23.029]]}, "structure_relaxed_in_r2scan": {"lattice_angstrom": [[0.0, 5.61, 0.0], [-4.858, -2.805, 0.0], [-0.098, 2.132, 42.551]], "species": ["Ru", "Ru", "Ru", "La", "Ru", "La", "O", "O", "La", "O", "La", "Zn", "Zn", "Zn", "O", "O", "O", "Zn", "Zn", "Zn", "O", "O", "O", "Zn", "Zn", "Zn", "O", "O", "O", "Zn", "Zn", "Zn", "O", "O", "O", "Zn", "Zn", "Zn", "O", "O", "O", "Zn", "Zn", "Zn", "O", "O", "O", "Zn", "Zn", "Zn", "Zn", "Zn", "O", "O", "O", "Zn", "O", "La", "O", "O", "La", "O", "La", "Ru", "Ru", "Ru", "Ru", "La", "Ru", "La", "Ru", "Ru", "Ru", "La", "Ru", "La"], "cartesian_positions_angstrom": [[-0.557, 2.27, -17.855], [-0.604, 4.853, -18.052], [-3.092, 0.776, -17.84], [-2.992, 3.422, -16.159], [-1.295, 0.59, -16.11], [-4.687, 0.647, -15.113], [-4.59, -2.702, -14.305], [-1.803, 3.201, -13.728], [-1.588, 0.884, -13.24], [-3.653, -0.078, -13.153], [-3.283, 3.645, -12.116], [-1.062, 4.994, -10.144], [-0.62, 2.187, -10.08], [-3.266, 1.131, -10.021], [-1.587, 4.689, -8.197], [-0.039, 1.882, -8.162], [-3.238, 1.824, -8.118], [-4.833, 2.817, -7.511], [-1.654, 2.829, -7.501], [-3.237, -0.062, -7.496], [-3.24, -0.016, -5.538], [0.001, 0.0, -5.545], [-1.627, 2.809, -5.54], [-0.009, 1.867, -4.898], [-1.614, 4.675, -4.893], [-3.242, 1.861, -4.903], [0.0, 1.87, -2.929], [-1.619, 4.675, -2.929], [-3.239, 1.87, -2.929], [-3.239, 0.0, -2.296], [0.0, 0.0, -2.296], [-1.619, 2.805, -2.296], [-3.239, 0.0, -0.316], [0.0, 0.0, -0.316], [-1.619, 2.805, -0.316], [0.0, 1.87, 0.316], [-1.619, 4.675, 0.316], [-3.239, 1.87, 0.316], [0.0, 1.87, 2.296], [-1.619, 4.675, 2.296], [-3.239, 1.87, 2.296], [-3.239, 0.0, 2.929], [0.0, 0.0, 2.929], [-1.619, 2.805, 2.929], [-3.25, 0.0, 4.917], [0.003, 0.038, 4.902], [-1.647, 2.771, 4.907], [0.005, 1.899, 5.595], [-1.615, 4.694, 5.568], [-3.287, 1.844, 5.575], [-1.808, 3.188, 7.558], [-0.391, -0.027, 7.799], [-3.403, 1.98, 7.627], [-0.197, 1.953, 7.65], [-1.851, 4.742, 8.89], [-3.536, 0.182, 8.585], [-4.082, 0.53, 10.448], [-1.523, 3.433, 10.85], [-1.295, 5.193, 12.225], [-3.152, 2.994, 12.671], [-3.329, 0.574, 12.585], [-0.566, 2.425, 12.886], [-5.005, 3.296, 14.083], [-1.852, 3.248, 14.365], [-2.483, -0.787, 16.025], [-2.68, 1.724, 16.017], [-4.845, 0.612, 16.08], [-4.847, -2.142, 17.574], [-3.207, 0.642, 18.402], [-1.6, 3.415, 18.713], [-4.059, 1.888, 20.327], [-1.528, 0.545, 20.299], [-4.098, -0.962, 20.292], [-1.676, 3.216, 21.967], [-4.917, -2.463, 22.417], [-3.273, 0.294, 22.97]]}}], "notes_on_the_results": {"notes": ["in cell 1 one or more of the contact's atoms have at least four O neighbours, as in their oxide, which the mixed layer's thickness can miss; the barrier is that of this reacted interface", "in cell 1 the two interfaces together hold much more O than the semiconductor's formula gives, as the search could add and remove atoms; a real contact with less O to draw on could have another barrier", "in its cell the two crystals have mixed, so the interface isn't abrupt: the barrier there is that of the mixed layer found, and not of the contact's own crystal and face, and the interface energy includes the heat of that reaction, as far as this thin cell and short search let it go", "the search could add or remove atoms at the chemical potentials given, as if from a reservoir, and the interface energy includes what that gained; had the two crystals been their only source, with pure elements left over, the same cells would give −2.22 J/m², or less if those elements reacted in turn", "the learned potential has this contact's own cell up to 5% from r²SCAN's, so its choice of cells, and the strain energy that the interface energy rests on, are less sure"]}, "run_times": ["structure search with the learned potential PET-MAD (76 atoms): 551 s on 16 vCPUs (AMD EPYC).", "r²SCAN relaxation in our DFT code (76 atoms): 271 s on 16 vCPUs (Intel Xeon).", "r²SCAN single point in our DFT code (76 atoms): 287 s on 16 vCPUs (AMD EPYC)."]}